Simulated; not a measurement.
{"formula": "Pb3ZrTi2O9", "space_group": "Cm", "property": "point defect", "of": {"defect": "Bi on Pb's site", "site": ["Pb", "2a", 0, 0, 0]}, "method": {"name": "HSE06 supercell at one k-point, with the atoms held where r²SCAN left them after a search in PBEsol, and corrected for its size", "program": "VASP 6.6.1, with our DFT code for the band gap and the permittivities, and pydefect 0.10.1 for the correction"}, "notes": ["Charges from +1 to −1 were calculated, in a supercell of 90 atoms whose images lie 10.3 Å apart. There, at one mean-value k-point, away from Γ, VASP relaxed twelve defect structures with PBEsol, and then, with r²SCAN, the best at each charge that the defect held. A relaxation stops, often at its first step in the second functional, once it is predicted to gain under 4 meV more in the first or 8 meV in the second, and that gain is counted. One that runs out of steps may have up to 50 meV left. The size correction (after Kumagai and Oba) uses a static permittivity of 22 to 172 by axis. Of three sites it is on the one that is lowest at a charge of +1, by 0.06 and 0.17 eV in PBEsol. Its other charges were started only there, and on another site its levels may differ.", "Only the nearest neighbours are listed, so longer bonds may be left out.", "In such a compound of Pb and Ti, HSE06's gap may be too wide as well as too narrow, and the levels' depths err with it.", "The remaining notes are on the crystal's structure and ground state.", "The gap in r²SCAN is typically 20 to 30% too narrow, by our tests."], "caution": "Some of these results are doubtful; see the notes after them.", "values": {"host_band_gap_eV": 3.38, "stable_charges": null, "transition_levels": [{"charges": "+1/0", "above_valence_band_eV": null, "below_conduction_band_eV": null}]}, "structure": {"cell": {"a": 10.277, "b": 5.603, "c": 7.035, "beta": 85.87}, "sites": [["Pb", "2a", 0, 0, 0], ["Pb", "2a", 0.3346, 0, 0.3257], ["Pb", "2a", 0.6577, 0, 0.6918], ["Zr", "2a", 0.976, 0, 0.4957], ["Ti", "2a", 0.3055, 0, 0.8242], ["Ti", "2a", 0.6511, 0, 0.1651], ["O", "2a", 0.1192, 0, 0.6615], ["O", "2a", 0.4409, 0, -0.0332], ["O", "2a", 0.7878, 0, 0.3039], ["O", "4b", 0.0345, 0.2623, 0.297], ["O", "4b", 0.1962, 0.2527, -0.0254], ["O", "4b", 0.358, 0.2449, 0.6414]], "relaxed_in": "r²SCAN", "starting_structure": "a calculated one from the Materials Project"}, "ground_state": {"method": "r²SCAN", "program": "our DFT code", "energy_above_hull_meV_per_atom": 20, "magnetic_order": "none"}, "notes_on_the_results": {"notes": ["VASP then ran HSE06 on two of the defect's structures and on the perfect cell, with the atoms held. Those are the states that were stable in r²SCAN or might become so, and the hybrid hasn't tested any other charge. The valence-band top is the perfect cell's highest level, moved by r²SCAN's step from its k-point to the true top, and the gap of 3.4 eV is HSE06's by our DFT code. These values leave out spin–orbit coupling, which narrows the ground state's gap by 0.03 eV.", "The study in r²SCAN has these doubts. An electron traps itself beside it by 0.29 eV, and in the perfect crystal by 0.20 eV, so the defect hardly binds it, and the energy and levels at a charge of 0 aren't counted. The hybrid ran only on its structures, so a level beside a charge of 0 isn't settled here either.", "As the Fermi level rises through the gap, the defect's charge seems to go from +1 to 0. (+1/0) isn't settled, and came out 3.01 eV above the valence-band top and 0.37 eV below the conduction-band bottom. No negative state was found to be stable in the gap (but no starting structure put a second electron into the first one's distortion).", "Counting from the valence-band top, the study from r²SCAN's energies, in the same gap, has (+1/0) at 3.09 eV. That study's energy at a charge of 0 isn't plain r²SCAN's, whose self-interaction tends to spread a carrier. The trapped electron's energy is taken from its orbital, as calculated in the same structure without that carrier. Not all of that study's levels are settled.", "At a charge of +1, it has 8 O at 2.25 to 2.98 Å, where Pb had 8 O at 2.46 to 2.94 Å. At a charge of 0, with one unpaired electron and 81% of the atoms' spin on one Ti, it has 8 O at 2.24 to 2.98 Å, where Pb had 8 O at 2.46 to 2.94 Å.", "At a charge of 0, HSE06 leaves a force of 0.8 eV/Å, net of any in the perfect cell, on an atom, so that state might gain up to some tenths of an eV by relaxing.", "Spin–orbit coupling is left out, and could move a level in the 6p shell of Bi by half an eV or more, though hardly one in its 6s shell. At a charge of −1 the extra electrons spread widely from each of the search's usual starting structures that settled in PBEsol, whose conduction band lies too low. So four distorted starting structures were relaxed again at a k-point where that band lies 0.19 eV higher. None gave a settled structure with those electrons localised in the gap. A DX centre isn't ruled out."], "on_the_method": {"known_error": "Twenty donors' levels were 0.13 eV from measured ones on average, but the eight deeper than 0.1 eV were 0.3 off and the worst 1.2."}}, "run_times": {"this_property": ["Our DFT code, r²SCAN single point (15 atoms, 48 k-points): 14 s on 4 vCPUs (Intel Xeon).", "Our DFT code, HSE06 single point with band energies (15 atoms, 48 k-points, bands at 4 k-points): 63 s on 16 vCPUs (AMD EPYC).", "Our DFT code, r²SCAN single point with band energies (15 atoms, 90 k-points, bands at 4 k-points): 22 s on 4 vCPUs (Intel Xeon).", "Our DFT code, r²SCAN DFPT Γ-point phonons, permittivity and Born charges with their ground state (15 atoms, 48 k-points, further k-points of its own for the field's response): 40 s on 16 vCPUs (AMD EPYC).", "Our DFT code, r²SCAN DFPT Γ-point phonons with their ground state (15 atoms, 240 k-points): 98 s on 16 vCPUs (AMD EPYC).", "pydefect, finite-size charge corrections, 19 runs: 2 to 4 s each on 4 vCPUs, summing to 57 s.", "Its runs, timed or not, include those on the perfect crystal, and the semilocal search for the defect's structures."]}}